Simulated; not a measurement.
{"formula": "EuNp(PO4)2", "space_group": "P-1", "property": "orbital make-up of the electronic states", "method": {"name": "r²SCAN+U (U = 1 eV on Np), with Löwdin's projections of the states", "program": "dft", "known_error": "We haven't tested it with a U on an f shell, and without a U another choice of orbitals often changes a share by 10 to 60% of itself, and typically moves a centre by 0.1 eV, or by 0.3 for an early metal's d and 0.7 for a metal's p."}, "notes": ["The DFT code projects the states on free atoms' orbitals, made orthogonal by Löwdin's method, and our own script averages over energy, so counts and shares are approximate.", "A shell's centre is the mean energy of the middle 80% of its filled states, over all its element's atoms, and its marks are the means around their 10% and 90% points. Its count includes its share of the bonds, so a formally empty shell has one too.", "What a shell has below the lowest energy that is counted, as in the 2s bands of N, O and F, is left out, so its count can be short.", "Energies are from the Fermi level, and states are counted down to −12 eV. A shell may have gaps between its marks, so its centre is a mean and needn't be a level. Weight in a distant band can pull a mark far out, and the centre too.", "The U lowers the filled states of the shell that it acts on and raises the empty ones, so these figures depend on its size.", "In reality the 5f states of Np are much changed by spin–orbit coupling and by correlation, which are left out, so their figures are only a rough guide.", "Densities of states are of both spins, and are converged to about 5%, except beside narrow peaks and in dips. Those at the Fermi level are averaged over about 0.1 eV, so beside a steep edge they take in its tail.", "The rest of the states lies in shells that aren't named, such as most elements' outer s, or in no orbital, as between the atoms. Most metals' empty p shells aren't projected on, so their neighbours' counts and shares take in part of that weight.", "The d shells of Eu and Np are wide enough to take in part of the neighbours' states, so their weight in the filled states and at the Fermi level can be too high.", "These states are calculated without spin–orbit coupling, which would split Eu 4f.", "The remaining notes are on the crystal's structure and ground state.", "r²SCAN can make the volume of a compound of divalent Eu 5% too small. It also binds trivalent Eu too weakly, by about 0.6 eV for each Eu atom beyond its usual error, in our test against measurement.", "The ground state's moments on neptunium are the spins alone, without the orbital moments that spin–orbit coupling brings. The real moments on neptunium, and their order, may be quite different, or they may vanish.", "r²SCAN+U can choose the wrong magnetic order, or give one to a crystal that really has none."], "caution": "The crystal's structure or ground state is in some doubt; see the notes after the results.", "values": {"filled_shells": {"Eu 5d": {"electrons_per_atom": 1.0, "centre_eV": -5.36, "lower_mark_eV": -8.1, "upper_mark_eV": -3.0}, "Eu 4f": {"electrons_per_atom": 6.5, "centre_eV": -0.82, "lower_mark_eV": -1.2, "upper_mark_eV": -0.4}, "Np 6d": {"electrons_per_atom": 1.2, "centre_eV": -5.68, "lower_mark_eV": -8.4, "upper_mark_eV": -3.2}, "Np 5f": {"electrons_per_atom": 3.9, "centre_eV": -1.04, "lower_mark_eV": -3.2, "upper_mark_eV": -0.2}, "P 3p": {"electrons_per_atom": 1.0, "centre_eV": -7.1, "lower_mark_eV": -7.7, "upper_mark_eV": -5.4}, "O 2p": {"electrons_per_atom": 4.9, "centre_eV": -4.75, "lower_mark_eV": -7.9, "upper_mark_eV": -2.7}}, "states_at_the_fermi_level_per_eV_per_atom": 0.81, "mean_states_per_eV_per_atom_in_ranges_from_the_fermi_level": {"−1.5 to 0 eV": 0.56, "−0.3 to 0 eV": 0.29, "0 to 0.3 eV": 0.26, "0 to 1.5 eV": 0.052}, "shares_at_the_fermi_level_percent": {"Eu 4f": 50, "Np 5f": 45, "O 2p": 4, "the rest": 1}, "states_at_the_fermi_level_per_eV_per_atom_of_its_element": {"Eu 5d": 0.015, "Eu 4f": 4.83, "Np 6d": 0.036, "Np 5f": 4.33, "P 3p": 0.007, "O 2p": 0.047}}, "structure": {"cell": {"a": 6.41, "b": 6.744, "c": 6.966, "alpha": 89.46, "beta": 89.66, "gamma": 76.27}, "sites": [["Eu", "2i", 0.0961, 0.2147, 0.1559], ["Np", "2i", 0.3947, 0.2806, 0.6656], ["P", "2i", 0.1149, 0.6953, 0.3404], ["P", "2i", 0.3895, 0.8034, 0.8335], ["O", "2i", 0.0003, 0.6131, 0.1747], ["O", "2i", 0.0592, 0.2417, 0.5046], ["O", "2i", 0.1961, 0.9774, 0.8848], ["O", "2i", 0.2208, 0.868, 0.2806], ["O", "2i", 0.296, 0.62, 0.7913], ["O", "2i", 0.3103, 0.5281, 0.4068], ["O", "2i", 0.4399, 0.2463, 0.007], ["O", "2i", 0.4973, 0.1218, 0.341]], "relaxed_in": "r²SCAN+U (U = 1 eV on Np)", "starting_structure": "a guess, made by putting other elements into another crystal's structure, and relaxing or resizing it with learned potentials"}, "ground_state": {"method": "r²SCAN+U", "program": "dft", "energy_above_hull_meV_per_atom": 0, "magnetic_order": "ferromagnetic", "kind_of_order_is_decided_in_this_method": false}, "notes_on_the_results": {"notes": ["Within 1.5 eV of the Fermi level the density of states, per eV and atom and averaged over about 0.1 eV, is highest (1.85) at −1.05 eV. It stays above half of that from −1.18 to −0.93 eV. Within 1.5 eV of the Fermi level it is lowest (0.000) at +1.00 eV.", "The remaining notes are on the crystal's structure and ground state.", "Its Eu has a moment of about 6 μB, which marks it as trivalent, or nearly so. The real trivalent ion has no moment in its ground state, since its orbital moment, which is left out here, cancels its spin. r²SCAN+U also puts its one empty majority-spin 4f level at or just above the Fermi level, which closes any real gap or makes it far too narrow.", "The magnetic order is undecided, since the lowest states are too close to rank with confidence.", "The electrons with a U may settle in several states, and this is the lowest that a search found in this cell.", "The ground state's Fermi level lies less than 0.1 eV above a gap of about 0.4 eV, with 2 electrons between them for every 24 atoms, and less than 0.1 eV below a gap of about 1.9 eV, with 2 holes between them for every 24 atoms. r²SCAN puts europium's filled 4f states too high, which often closes a gap, and then makes its magnetic order unreliable. In that functional the crystal's electrons nearly fill whole bands, so the real one may well be a semiconductor."]}, "run_times": {"this_property": ["r²SCAN+U single point with density of states, with its SCF unconverged (24 atoms, 180 k-points, 1,100-point k-mesh for the density of states, spin-polarised): 9.3 min on 16 vCPUs (Intel Xeon).", "r²SCAN+U single point with density of states (24 atoms, 180 k-points, 1,100-point k-mesh for the density of states, spin-polarised): 13 min on 32 vCPUs (Intel Xeon).", "Together these used 9.5 vCPU-hours."]}}